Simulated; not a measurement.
{"formula": "TaRe3Be8", "space_group": "P3m1", "property": "relaxed structure and formation energy", "method": {"name": "r²SCAN", "program": "dft", "known_error": "On alloys and other crystals with few anions or none in our tests, it missed measured formation enthalpies by 0.05 eV per atom and volumes by 1.5% on average. Its competing phases and elements may have used any of our builds. Put on one zero, their energies agreed within 0.13 meV per atom in nine of ten, but about one magnetic run in fifty ended in another state."}, "notes": ["A learned potential took the relaxation's first steps, and DFT finished it. No distortion of lower symmetry was looked for, except any that an order of spins or orbitals brings, so the crystal may be unstable against one.", "The values with spin–orbit coupling rest on a further run, with no atom moved. All the others leave it out.", "The hull is built from a list of measured and predicted phases of these elements, in the same method. Most of those were relaxed by a learned potential and then loosely by DFT, which in a few left the potential's cell as it was.", "In our tests the cohesive energies of 22 transition metals missed by 0.4 eV per atom on average, and a compound carries its elements' errors in proportion.", "The states at the Fermi level are averaged over about 0.1 eV.", "A label such as Re1 counts that element's sites, in the structure's order.", "The formation energy is relative to bcc Ta, hcp Re and hcp Be.", "Our list of phases has no other structure of this formula, so none was compared."], "values": {"formation_energy_eV_per_atom": -0.435, "energy_above_hull_meV_per_atom": 3, "cohesive_energy_eV_per_atom": 5.52, "band_gap_eV": 0.0, "states_at_fermi_level_per_eV_per_atom": 0.22, "unenhanced_sommerfeld_coefficient_mJ_per_K2_per_mol_of_atoms": 0.53, "density_g_per_cm3": 11.12, "volume_Å3_per_atom": 10.1, "magnetic_order": "none", "formation_energy_with_spin_orbit_eV_per_atom": -0.428, "band_gap_with_spin_orbit_eV": 0.0, "states_at_fermi_level_with_spin_orbit_per_eV_per_atom": 0.23, "dimensions_of_bonding": 3, "is_polar": true, "nearest_neighbours_Å": {"Be–Be": 2.16, "Re–Be": 2.54, "Ta–Be": 2.59}, "neighbours": {"Ta": "12 Be (3 at 2.59, 6 at 2.60 and 3 at 2.61 Å) and 4 Re (3 at 2.71 and 1 at 2.72 Å)", "Re1": "12 Be (3 at 2.54, 6 at 2.57 and 3 at 2.58 Å), 3 Re at 2.69 Å and 1 Ta at 2.72 Å", "Re2": "12 Be (3 at 2.54, 6 at 2.57 and 3 at 2.58 Å) and 4 Re (1 at 2.67 and 3 at 2.69 Å)", "Re3": "12 Be (9 at 2.58 and 3 at 2.65 Å), 1 Re at 2.67 Å and 3 Ta at 2.71 Å", "Be1": "6 Be (3 at 2.18 and 3 at 2.20 Å) and 6 Re at 2.58 Å [icosahedron]", "Be2": "6 Be (3 at 2.23 and 3 at 2.27 Å), 3 Re at 2.58 Å and 3 Ta at 2.59 Å [icosahedron]", "Be3": "6 Be at 2.16 to 2.27 Å, 4 Re (1 at 2.54, 2 at 2.57 and 1 at 2.65 Å) and 2 Ta at 2.60 Å [icosahedron]", "Be4": "6 Be (2 at 2.17, 1 at 2.18 and 3 at 2.23 Å), 5 Re (1 at 2.54, 2 at 2.57 and 2 at 2.58 Å) and 1 Ta at 2.61 Å [icosahedron]"}, "lowest_mixture_of_other_formulas": [{"formula": "ReBe2", "space_group": "P6_3/mmc", "share_of_atoms": 0.5, "formation_energy_eV_per_atom": -0.408, "structure_is_from": "the Materials Project"}, {"formula": "TaReBe4", "space_group": "F-43m", "share_of_atoms": 0.5, "formation_energy_eV_per_atom": -0.469, "structure_is_from": "Alexandria"}], "energy_above_that_mixture_meV_per_atom": 3}, "structure": {"cell": {"a": 4.402, "c": 7.226}, "sites": [["Ta", "1a", 0, 0, 0], ["Re", "1a", 0, 0, 0.3759], ["Re", "1b", "1/3", "2/3", 0.4996], ["Re", "1b", "1/3", "2/3", 0.8696], ["Be", "1c", "2/3", "1/3", 0.4391], ["Be", "1c", "2/3", "1/3", 0.9338], ["Be", "3d", 0.4968, 0.5032, 0.1926], ["Be", "3d", 0.8358, 0.1642, 0.6823]], "relaxed_in": "r²SCAN", "before_relaxation": {"source": "a calculated one from the Alexandria database", "space_group": "P3m1", "cell": {"a": 4.418, "c": 7.278}, "sites": [["Ta", "1a", 0, 0, 0], ["Re", "1a", 0, 0, 0.3782], ["Re", "1b", "1/3", "2/3", 0.499], ["Re", "1b", "1/3", "2/3", 0.8734], ["Be", "1c", "2/3", "1/3", 0.4408], ["Be", "1c", "2/3", "1/3", 0.9345], ["Be", "3d", 0.4969, 0.5031, 0.1933], ["Be", "3d", 0.8358, 0.1642, 0.6844]]}}, "notes_on_the_results": {"notes": ["The relaxed crystal is itself among the listed phases, one from Alexandria.", "No lower state came from starting with parallel or opposed spins."]}, "run_times": {"relaxation_and_ground_state": ["The learned potential PET-MAD, first guess at the structure, which DFT may not use (12 atoms): 15 s on 4 vCPUs (AMD EPYC).", "r²SCAN single point, 9 runs (12 atoms): from 6 s (108 k-points, spin-polarised) to 13 s (847 k-points) on 4 vCPUs (AMD EPYC), summing to 74 s.", "r²SCAN single point, 4 runs (24 atoms, spin-polarised, light settings): from 6 s to 20 s (both of those: 192 k-points) on 16 vCPUs, summing to 59 s.", "r²SCAN relaxation (12 atoms, 375 k-points, 7 steps): 5 s on 16 vCPUs (AMD EPYC).", "r²SCAN single point with band energies (12 atoms, 450 k-points, bands at 237 k-points): 6 s on 16 vCPUs (AMD EPYC).", "r²SCAN single point with density of states (12 atoms, 196 k-points, 1,568-point k-mesh for the density of states): 6 s on 16 vCPUs (AMD EPYC).", "r²SCAN+SOC single point with density of states (12 atoms, 196 k-points, 1,568-point k-mesh for the density of states): 10 s on 16 vCPUs (AMD EPYC).", "Together these used 29 vCPU-minutes."]}}